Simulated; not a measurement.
{"property": "capture of carriers at a defect's level", "host": "α-quartz SiO₂", "formula": "SiO2", "space_group": "P3_221", "defect": "an interstitial C", "symbol": "C_i", "level": "(+2/+1)", "series": ["Capture at the levels of C_i in α-quartz SiO₂", "Capture at the (+2/+1) level of C_i in α-quartz SiO₂, alone and with a neighbouring defect", "Capture at the (+2/+1) level of interstitials in α-quartz SiO₂", "Capture at the (+2/+1) level of interstitial C, in several hosts"], "method": "Every value is calculated by DFT, and not measured, in our plane-wave PAW DFT code. Each is under its method's name: the screened hybrid HSE06; DD-r²SCAN, which is r²SCAN with a share of 1/ε∞ = 0.417 of unscreened exact exchange; the middle-range hybrid HISS; or plain r²SCAN, whose gap is too narrow. The cell has 144 sites, on r²SCAN's lattice, with one mean-value k-point and smooth cutoffs centred on 510 eV (HSE06 and HISS) and 540 eV (DD-r²SCAN and r²SCAN). Each charge's start came from a search of many sites, shapes and spins in r²SCAN and HSE06. HSE06 relaxed those starts. To find two states that a downhill path joins, one charge's structure is then given the other charge and relaxed. Each method relaxed both states at those spins, and followed each along the line through the minima, with closed shells kept unpolarised. Lower electronic states were searched for at both minima's structures, and not at the other points. The points take a looser SCF tolerance than the default, which moved a test's energy by under 0.2 meV. Where the carrier leaves its orbital on the defect, the difference of the two curves is extended as a straight line. Levels have Kumagai and Oba's correction (Phys. Rev. B 89, 195205), and count from that method's own band edges. The ions beyond the cell are added, as a second vibration that a point charge displaces, to the relaxation energies, Huang–Rhys factors, light, barriers and cross-sections. Cross-sections follow Alkauskas, Yan and Van de Walle (Phys. Rev. B 90, 075202), on each method's anharmonic curves. All take HSE06's electron–phonon coupling with the bands within 26 meV of the edge, uncorrected for the cell's charge, and a point charge's Sommerfeld factor at HSE06's harmonic mean mass. That analysis is by our own code. There is no spin–orbit coupling, dispersion term, vibrational entropy or narrowing of the gap by vibrations.", "lab_check": {"result": "This kind missed most of the marks that were set before it was compared with measurements. Only its levels passed. The figures are HSE06's, mostly for Si, Ge and GaN, and no gate oxide or silicon nitride was checked.", "levels": "Passed in HSE06 and DD-r²SCAN, and missed in the other two. 55 of 57 were found, and missed by 0.13 eV on average (10% of the gap), and by up to 0.67. DD-r²SCAN's missed by 0.13, HISS's by 0.18 and r²SCAN's by 0.28. Differences within a host missed by 0.14 eV, which is 90% of their mean size, though those over 0.2 eV had the right sign in 93% of pairs. The only three in oxides (Ga₂O₃ and ZnO) were all about 0.4 eV too shallow (34 to 71% of their depth). HSE06's gaps of GaN and AlN are 8% too narrow, and the other hybrids' 5 to 16% too wide. Oxides' gaps may be further off.", "relaxation_energies": "Missed. 20 were too large by 0.17 eV on average (53% of the measured mean), as an offset and not a factor, and the other hybrids' were larger still. In GaN about 0.07 eV of that comes from how the measured ones are defined. Changes within a host were good to 28%, and those over 0.1 eV had the right sign in 96% of pairs. Ten phonon energies were 37% too low, largely as they leave out the ions beyond the cell.", "light": "Missed. All 16 energies were too low, by 0.45 eV on average (17%; DD-r²SCAN's missed by 12% and HISS's by 11%) and by up to 1.3 in ZnO, though changes over 0.2 eV within a host all had the right sign. Ten widths in GaN were within 11% on average, but their order was unreliable.", "cross_sections": "Missed badly. 30 of 44 got a value. The 16 that release under three times their relaxation energy were off by a median factor of 10, and by up to 10⁵. The other 14 were off by a median factor of about 6,000, and by up to 10¹⁰ or more, nearly all too low, as were all 7 at attractive centres.", "barriers": "Missed. The cross-sections' own had a value for only 11, which missed by 0.02 eV on average, or as much as their size. Of the 16 classical barriers on the curves, 8 were under 0.1 eV, and the rest were 0.12 to 2.3 eV. So a high barrier or a small cross-section here doesn't show that the real capture is slow."}, "known_error": "A random sample, of 69 levels of 25 defects, was repeated in HSE06 in a cell about twice as large, at one k-point. In gaps over 2 eV the levels moved by 0.3% of the gap on average, the relaxation energies by 1.5% of their mean and the barriers by 5% of theirs. In narrower gaps those were 1.3%, 7% and 27%, the last mostly in a few cases. Cross-sections typically moved under twofold, but at worst by over 10⁵ (in Ge). By the later, fuller set of those repeats, about one in nine distances between the minima, and one in seven Huang–Rhys factors, moved by 10% or more. Searching 26 crossings in all coordinates changed their barriers by about 20% of their mean, and lowered 5 by over 0.1 eV. In a small cell, VASP's HSE06 repeated 172 sums of the two relaxation energies to 0.3% of their mean in the wider gaps, and to 0.5% in the narrower. In one more it ended in another electronic state, and was 55% higher. A barrier that rests on an extended curve is rough. Searching 47 defects again, with three times the random moves, found a state that was over 0.1 eV lower at 5 of their 154 stable charges (3%), all in oxides.", "definitions": "Q is the mass-weighted distance along the straight line from the higher charge's minimum (x = 0) to the lower's (x = 1). A charge's relaxation energy is its energy at the other's structure above its own minimum. Its phonon energy is from the cell's curvature along Q about that minimum, and its Huang–Rhys factor counts the phonons in its relaxation. A barrier on the curves is the least classical energy at which the two states meet, with the carrier at its band's edge. Tunnelling or a crossing off the line can make a real activation energy far lower, and a repulsive centre's field adds to it. Marcus's is (released − λ)²/4λ, for the mean relaxation energy λ, where the two are within twofold. A capture is inverted if it releases more than the final charge's relaxation energy. Light's energies are vertical ones, between the level and that band's edge. They're given where they lie in the gap and both charges keep the carrier on the defect, and don't show that it glows. A width is at half height, for a Gaussian. It takes one vibration along the line for all those in the cell, and so is narrower than they would give wherever soft and stiff ones both take part. A cross-section is for direct capture by many phonons alone, into one final structure, and is the coefficient over √(3kT/m), with the density-of-states mass. It leaves out capture through excited or hydrogen-like states, other vibrations, Auger capture and light, so a real one can be far larger. The carrier is taken to be in its band, though many oxides trap holes by themselves. A host's atom between the sites, with an empty site beside it, has sometimes just swung aside by about 1 Å, with its bonds whole. A small v is a vacancy.", "notes_with_values_in_HSE06_unless_they_name_another_method": ["Some of these results are doubtful; see the notes after them."], "band_gap_eV": {"HSE06": 7.82, "DD-r²SCAN": 10.58, "HISS": 8.97, "r²SCAN": 6.61}, "level_above_valence_band_eV": {"HSE06": 2.96, "DD-r²SCAN": 4.65, "HISS": 3.7, "r²SCAN": 2.02}, "distance_between_the_minima_u½Å": {"HSE06": 8.81, "DD-r²SCAN": 9.28, "HISS": 9.16, "r²SCAN": 8.6}, "longest_move_of_an_atom_Å": {"HSE06": 1.15, "DD-r²SCAN": 1.17, "HISS": 1.16, "r²SCAN": 1.13}, "part_of_each_relaxation_energy_from_ions_beyond_the_cell_eV": 0.33, "states": [{"charge": 2, "net_spin_μB": 0, "structure_in_HSE06": "One Si lies between the sites, with 4 O at 1.58 to 1.78 Å. One O lies between the sites, with 1 C at 1.10 Å, 7 O at 2.59 to 3.26 Å and 4 Si at 3.01 to 3.25 Å. One C lies 0.40 Å from a 2-fold site of O, with 1 O at 1.10 Å and 1 Si at 1.95 Å. A 4-fold site of Si is empty, 1.49 Å from the Si, 1.75 Å from the O and 1.95 Å from the C. Only an atom's twelve nearest neighbours are counted, and others may be as near as the last.", "relaxation_energy_eV": {"HSE06": 3.92, "DD-r²SCAN": 4.57, "HISS": 4.42, "r²SCAN": 3.27}, "phonon_energy_meV": {"HSE06": 58, "DD-r²SCAN": 59, "HISS": 59, "r²SCAN": 57}, "Huang_Rhys_factor": {"HSE06": 64.0, "DD-r²SCAN": 74.0, "HISS": 72.0, "r²SCAN": 54.0}}, {"charge": 1, "net_spin_μB": 1, "structure_in_HSE06": "One O lies between the sites, with 1 C at 1.17 Å, 7 O at 2.56 to 3.03 Å and 4 Si at 2.63 to 3.04 Å. One C lies on a 2-fold site of O, with 1 O at 1.17 Å and 2 Si at 1.97 to 2.00 Å. Those two atoms are 1.17 Å apart. Only an atom's twelve nearest neighbours are counted, and others may be as near as the last.", "relaxation_energy_eV": {"HSE06": 2.43, "DD-r²SCAN": 2.44, "HISS": 2.42, "r²SCAN": 2.38}, "phonon_energy_meV": {"HSE06": 50, "DD-r²SCAN": 48, "HISS": 49, "r²SCAN": 49}, "Huang_Rhys_factor": {"HSE06": 45.0, "DD-r²SCAN": 46.0, "HISS": 45.0, "r²SCAN": 45.0}}], "electron_capture": {"reaction": "C_i(+2) + e⁻ → C_i(+1)", "centre": "attractive", "energy_released_eV": {"HSE06": 4.87, "DD-r²SCAN": 5.94, "HISS": 5.28, "r²SCAN": 4.58}, "barrier_on_the_curves_eV": {"HSE06": "not found, as the level stops moving", "DD-r²SCAN": "not found, as the level stops moving", "HISS": "not found, as the level stops moving", "r²SCAN": "not found, as the level stops moving"}, "Marcus's_barrier_eV": {"HSE06": 0.23, "DD-r²SCAN": 0.42, "HISS": 0.25, "r²SCAN": 0.27}, "emitted_light_eV": {"HSE06": 2.44, "DD-r²SCAN": 3.49, "HISS": 2.86, "r²SCAN": 2.2}, "absorbed_light_that_frees_the_carrier_eV": {"DD-r²SCAN": 10.5}, "no_cross_section": "The curves give none."}, "hole_capture": {"reaction": "C_i(+1) + h⁺ → C_i(+2)", "centre": "repulsive", "energy_released_eV": {"HSE06": 2.96, "DD-r²SCAN": 4.65, "HISS": 3.7, "r²SCAN": 2.02}, "barrier_on_the_curves_eV": {"DD-r²SCAN": 0.0}, "Marcus's_barrier_eV": {"HSE06": 0.0, "DD-r²SCAN": 0.09, "HISS": 0.01, "r²SCAN": 0.06}, "emitted_light_eV": {"DD-r²SCAN": 0.08}, "absorbed_light_that_frees_the_carrier_eV": {"HSE06": 5.39, "DD-r²SCAN": 7.09, "HISS": 6.11, "r²SCAN": 4.41}, "doubts_on_the_cross_section": "In HSE06, HISS and r²SCAN the curves cross close to the minimum at which the coupling was taken, where a coupling that is linear in the move vanishes, so the cross-section may be off tenfold or more, mostly by being too small. A point charge overstates the repulsion of so heavy or weakly screened a carrier.", "direct_multiphonon_cross_section_at_300_K_cm²": {"HSE06": "under 1e-24", "HISS": "under 1e-24", "r²SCAN": "under 1e-24"}, "in_HSE06": {"coupling_eV_per_u½Å": 0.018, "coupling_taken_at": "C_i(+1)", "Sommerfeld_factor_at_300_K": 4.2e-10}}, "agreement_between_methods": {"the_level_lies": {"in the gap's lower half": "HSE06, DD-r²SCAN, HISS and r²SCAN"}, "the_electron's_capture_is": {"inverted": "HSE06, DD-r²SCAN, HISS and r²SCAN"}, "the_hole's_capture_is": {"not inverted": "HSE06, HISS and r²SCAN", "inverted": "DD-r²SCAN"}, "range_of_λ_among_the_hybrids_as_percent_of_its_mean": 10}, "atoms_in_HSE06": {"orbital_that_takes_the_carrier": "By Löwdin's projections at x = 0.5 and one k-point, which can make like atoms differ, it has 43% on C1 (mostly p), 27% on O1 (mostly p), 9% on Si1 (mostly p) and 5% on Si2 (mostly s), and 0% on the half of the atoms that is furthest from the defect.", "bonds_and_near_distances_that_change_most_Å_from_+2_to_+1": ["Si1–O5 1.779 → 3.269", "Si1–C1 3.433 → 2.001", "O5–Si4 1.787 → 1.621", "Si3–O5 1.772 → 1.619", "O1–C1 1.105 → 1.165", "Si5–O6 1.644 → 1.613"], "columns": "atom | place at x = 0, in Å from the defect's middle | move to x = 1, in Å | moments at x = 0 and 1, in μB | Bader charges likewise", "nearest_atoms": ["Si1 | 0.18 -1.47 -1.28 | 0.20 0.85 0.75 | 0.00 0.10 | 3.33 3.26", "O1 | -0.73 0.70 0.61 | -0.09 0.36 0.49 | 0.00 0.43 | -1.09 -0.98", "C1 | 0.22 1.11 0.98 | 0.07 -0.23 -0.20 | 0.00 0.22 | 1.08 0.20", "O2 | -0.28 -2.00 0.14 | 0.14 0.20 0.23 | 0.00 0.02 | -1.67 -1.66", "O3 | 1.70 -1.00 -1.25 | 0.18 0.27 0.24 | 0.00 0.03 | -1.66 -1.66", "O4 | -0.70 -0.25 -1.80 | 0.08 0.21 0.20 | 0.00 0.02 | -1.66 -1.66", "O5 | -0.18 -2.73 -2.48 | -0.03 -0.22 -0.27 | 0.00 0.00 | -1.70 -1.68", "Si2 | 1.68 2.19 1.70 | -0.07 -0.08 -0.11 | 0.00 0.10 | 3.30 3.26", "Si3 | 0.32 -4.38 -2.04 | 0.01 0.02 -0.10 | 0.00 0.00 | 3.33 3.35", "Si4 | -1.17 -2.31 -3.90 | 0.02 -0.07 -0.03 | 0.00 0.00 | 3.33 3.35", "O6 | 0.49 -5.30 -3.32 | -0.06 -0.16 0.02 | 0.00 0.00 | -1.67 -1.67", "Si5 | 1.38 -6.52 -3.96 | -0.03 -0.08 -0.01 | 0.00 0.00 | 3.35 3.35"]}, "curves_in_HSE06": {"columns": "x | Q in u½Å | the cell's energy in eV above its own minimum, of C_i(+2) | of C_i(+1). Brackets mark a point that the curve leaves out, as one charge's electrons are changing their state there or before it, and a dash one that wasn't obtained.", "points": ["-0.24 | -2.11 | 2.663 | (4.374)", "-0.19 | -1.66 | 1.448 | (3.259)", "-0.13 | -1.17 | 0.633 | (2.543)", "-0.09 | -0.76 | 0.236 | (2.222)", "0.00 | 0.00 | 0.000 | (2.098)", "0.10 | 0.88 | 0.213 | 2.343", "0.20 | 1.76 | 0.683 | 2.634", "0.30 | 2.64 | 1.224 | 2.811", "0.40 | 3.52 | 1.713 | 2.757", "0.50 | 4.40 | 2.093 | 2.438", "0.60 | 5.29 | 2.364 | 1.906", "0.70 | 6.17 | 2.576 | 1.267", "0.80 | 7.05 | 2.802 | 0.651", "0.90 | 7.93 | 3.116 | 0.186", "1.00 | 8.81 | 3.586 | 0.000", "1.09 | 9.60 | 4.215 | 0.193", "1.16 | 10.17 | (4.876) | 0.632", "1.22 | 10.77 | (5.838) | 1.440", "1.29 | 11.33 | (7.134) | 2.649"]}, "host_crystal": {"primitive_cell_Å": ["4.9192 0.0000 0.0000", "-2.4596 4.2602 0.0000", "0.0000 0.0000 5.4160"], "supercell_matrix": [[-2, 1, 0], [-2, -3, 0], [2, 1, 2]], "nearest_image_Å": 13, "means_over_directions_in_r²SCAN": {"optical_permittivity": 2.4, "static_permittivity": 4.5, "mean_longitudinal_optical_phonon_meV": 124}, "masses_of_one_band_and_valley_in_HSE06": {"electron": {"density_of_states": 0.49, "harmonic_mean": 0.49}, "hole": {"density_of_states": 4.2, "harmonic_mean": 3.0}}}, "notes_on_the_results": {"notes_with_values_in_HSE06_unless_they_name_another_method": ["The search for starts, in HSE06 or r²SCAN, met a state well under its own lowest C_i(+2), at this charge or another, in which the host had rearranged further or another defect had formed. That state wasn't taken as a start.", "At the other charge's structure C_i(+2) has a lower electronic state than the one whose values are given: by 0.07 eV in r²SCAN (net spin 0 μB).", "C_i(+1) is never the lowest charge (a negative U), by at least 0.20 eV: +2 and 0 are equal at 2.75 eV from the valence band's edge.", "The search for starts, in HSE06 or r²SCAN, met a state well under its own lowest C_i(+1), at this charge or another, in which the host had rearranged further or another defect had formed. That state wasn't taken as a start.", "When the search's C_i(+2), which is 1.34 eV above the lowest, was given an electron, it relaxed to a state 2.02 eV above the lowest C_i(+1).", "In HSE06, DD-r²SCAN, HISS and r²SCAN the level stops moving along the line before it reaches the conduction band. An excited state, which an extended curve may follow, or other motions could still take it there, so this doesn't show that electrons are captured slowly.", "In HSE06, DD-r²SCAN, HISS and r²SCAN the carrier changes its orbital on the defect between the minima. The curves keep to one orbital, so barriers beyond that change are less sure.", "In HSE06, DD-r²SCAN, HISS and r²SCAN a curve has a hump between the minima, so the straight line is a poor path, and its barriers, phonon energies and cross-sections may be far off.", "A level that involves a strongly relaxed state can depend on the cell. "]}, "run_times": ["HSE06 relaxation and search for lower electronic states in our DFT code, 4 runs (145 atoms): 17 to 32 s each on one H100.", "HSE06 in our DFT code: both charges' relaxations, the points of both curves, and the searches for lower electronic states (145 atoms): 221 s on one H100.", "HSE06 relaxation of the perfect supercell, and band edges in the primitive cell, in our DFT code (144 atoms): 15 s on one H200.", "HSE06 electron–phonon couplings with the band edges in our DFT code (145 atoms): 83 s on one H100.", "DD-r²SCAN in our DFT code: both charges' relaxations, the points of both curves, and the searches for lower electronic states (145 atoms): 296 s on one H100.", "DD-r²SCAN relaxation of the perfect supercell, and band edges in the primitive cell, in our DFT code (144 atoms): 14 s on one H200.", "HISS in our DFT code: both charges' relaxations, the points of both curves, and the searches for lower electronic states (145 atoms): 245 s on one H100.", "HISS relaxation of the perfect supercell, and band edges in the primitive cell, in our DFT code (144 atoms): 24 s on one H200.", "r²SCAN in our DFT code: both charges' relaxations, the points of both curves, and the searches for lower electronic states (145 atoms): 823 s on 32 vCPUs (AMD EPYC 9755).", "r²SCAN relaxation of the perfect supercell, and band edges in the primitive cell, in our DFT code (144 atoms): 10 s on 32 vCPUs (AMD EPYC)."]}